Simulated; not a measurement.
{"material": "AgNbO₃/BaGeO₃ on La₀.₅Bi₀.₅GaO₃(001)", "family": "junctions of perovskite oxides", "design": {"substrate": "La0.5Bi0.5GaO3", "face": "001", "first": "AgNbO3", "second": "BaGeO3"}, "method": "PAW at 520 eV. Each layer is relaxed in r²SCAN as a strained bulk crystal. Its band edges are those of a dielectric-dependent hybrid, which is PBE0 with its share of exact exchange set once to the inverse of the layer's electronic permittivity in r²SCAN. r²SCAN adds the shifts from a finer k-mesh and from spin–orbit coupling. The potentials at the atoms of an r²SCAN superlattice line up the two layers, whose middles are held while the interfaces relax, and the barriers are the mean of its two interfaces'.", "check_against_measurements": {"summary": "The barrier for holes was compared with five measured junctions (Schafranek et al., 2011; Treske et al., 2015; Baniecki et al., 2017; Kim et al., 2019; Hoffmann et al., 2026), which are too few for a verdict. Two of the five are photoemission values that their authors think 0.3 and 0.4 eV too small, and two more junctions were left out since laboratories disagree. Its mean error was 0.58 eV in a value, more than the measured values' mean size of 0.34 eV, and 0.43 eV in a change between two junctions, which beats predicting no change (0.73 eV) only through one of the five. Two barriers calculated as 1.1 eV were measured as 0.16 and 0.30 eV, and one calculated as −0.54 eV as 0.15 eV. HSE06, which hadn't been chosen beforehand, did better on the same five, with 0.37 eV in a value and 0.16 eV in a change. The barrier for electrons did worse than predicting no change, with a mean error of 1.2 eV on six junctions, whose values were derived from valence offsets and gaps, or from tunnelling fits that their authors call underestimates (Kim et al., 2017 and 2019; Cho et al., 2021). Alloys and the gaps are unchecked.", "properties": {"barrier for holes": {"bar": "missed, with too few cases, an error in a change of 0.43 eV, against a bar of 0.35 and 0.73 for predicting no change, and an error in a value of 0.58 eV, against a bar of 0.17", "least_change_taken_as_resolved": "0.75 eV"}}, "failed": {"barrier for electrons": "an error in a change of 0.83 eV, against a bar of 0.13 and 0.27 for predicting no change"}}, "no_result": "A layer has next to no gap in r²SCAN, so it has no permittivity to set the hybrid by.", "run_times": ["r²SCAN relaxation of a strained layer in the DFT code, 4 runs (20 atoms): 22 to 43 s each on 16 vCPUs (AMD EPYC, Intel Xeon).", "r²SCAN bands and permittivity of a strained layer in the DFT code (20 atoms): 139 s on 16 vCPUs (Intel Xeon).", "r²SCAN bands and permittivity of a strained layer in the DFT code, with no result: 7 s on 16 vCPUs (AMD EPYC).", "r²SCAN relaxation of the superlattice (120 atoms): 589 s on 16 vCPUs (Intel Xeon)."]}